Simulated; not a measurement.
{"formula": "KGaSb", "space_group": "Pmmn", "property": "optical response and colour of a metal", "method": {"name": "r²SCAN+rVV10", "program": "dft", "known_error": "In our tests on 21 metals, its reflectance near 633 nm missed the measured one by 4 percentage points in the median, but by 19 to 28 in copper, TiN and AuAl₂, and in an earlier test by 38 in VN."}, "notes": ["The spectrum is that of independent particles, without local fields or spin–orbit coupling. The free electrons' damping isn't calculated, but taken as 0.1 eV. The transitions between bands are smeared by 0.1 eV, and their lifetimes, which would smooth peaks and dips, are left out.", "A reflectance is a flat surface's at normal incidence, and the colour is that of its mirror reflection in daylight. They and ε are means over polarisations. The film is free-standing and has that mean ε, and the sunlight is AM1.5G. The sphere is far smaller than the wavelength, and a value for a range is a mean over photon energy. The dip is the lowest clear local minimum from 390 to 750 nm, and its place is only rough.", "The lowest plasmon is taken as the first energy at which ε₁ rises through zero with an ε₂ under 2, or under 5 if that zero is sharp. The strongest peak of energy loss can lie far higher."], "structure": {"origin_choice": 2, "cell": {"a": 4.961, "b": 5.063, "c": 7.437}, "sites": [["K", "2a", 0.25, 0.25, 0.171], ["Ga", "2b", 0.25, 0.75, 0.5047], ["Sb", "2a", 0.25, 0.25, 0.6811]], "relaxed_in": "r²SCAN+rVV10", "starting_structure": "a calculated one from the Alexandria database"}, "values": {"unscreened_plasma_energy_of_free_electrons_eV": 4.38, "least_unscreened_plasma_energy_over_polarisations_eV": 0.6, "polarisation_of_plasmon_and_onset": "along b", "lowest_plasmon_eV": 1.38, "interband_onset_eV": 0.7, "width_of_clear_window_above_plasmon_eV": 0.0, "reflectance_percent": {"450 nm": 44, "550 nm": 43, "633 nm": 43, "650 nm": 42}, "permittivity_at_633_nm": {"ε1": 7.9, "ε2": 15}, "dip_in_reflectance": {"wavelength_nm": 390, "reflectance_percent": 36}, "interband_ε2": {"0.5 eV": 0.32, "0.75 eV": 0.76, "1 eV": 0.43, "1.25 eV": 0.76, "1.5 eV": 2.7, "2 eV": 14, "3 eV": 7.2, "5 eV": 7.8}, "colour_CIELAB": {"L*": 72, "a*": -2, "b*": -1, "C*": 2}, "sunlight_absorbed_by_an_opaque_piece_percent": 55, "daylight_through_a_10_nm_film_percent": 33, "width_of_hyperbolic_range_eV": 0.99, "absorption_of_a_small_sphere_in_water_um2_per_um3": {"400 to 700 nm": 15, "700 to 1350 nm": 8.3}, "mean_interband_ε2_from_800_to_2500_nm": 0.91}, "ground_state": {"method": "r²SCAN+rVV10", "program": "dft", "energy_above_hull_meV_per_atom": 50, "magnetic_order": "none"}, "notes_on_the_results": {"notes": ["The free electrons' plasma energy is 4.38 eV (5.0 along a, 5.7 along b and 0.6 along c). The plasmon is given for light polarised along b, where the crystal conducts best. With the transitions between bands, the lowest plasmon lies at 1.38 eV, where that polarisation's ε₁ rises through zero and ε₂, with the free electrons' part, is 3.4. With such a loss a zero counts only if its width is under a fifth of its energy, and this one's width is 0.19 eV, which depends on the assumed damping. By axis, the lowest plasmons are: 1.26 eV along a, 1.38 eV along b and none under 8 eV (a zero at 0.18 eV is too damped) along c.", "Up to 8 eV, the mean ε₂ of the transitions between bands has local peaks of 0.77 at 0.8 eV, 14 at 2.0 eV and 12 at 3.9 eV. For light polarised along b, the ε₂ of the transitions between bands first reaches 1 at 0.70 eV. It is over 1 at the plasmon, so no clear window, in which it would stay under 1, opens there.", "At 633 nm, by axis, ε is 12 + 24i along a, 2.1 + 18i along b and 9.5 + 2.4i along c. Depending on the polarisation, it reflects 52% along a, 50% along b and 27% along c, a contrast of 25 points.", "Between 0.5 and 5 eV, a small sphere of it in water absorbs with its most prominent peak at 1.17 eV, where its cross-section for each volume is 23 μm² per μm³ and ε is −3.4 + 2.1i for the polarisation that absorbs most. By 5 eV that cross-section has risen further, to 67. The sphere's plasmon needs ε₁ near −3.5 and a small ε₂.", "From 0.3 eV, the lowest energy that is looked at, to 1.29 eV the crystal is hyperbolic: ε₁ is negative for one polarisation and positive for another, and in both larger in size than ε₂. The loss matters least at 0.92 eV, where ε is −16 + 4.3i along a, −25 + 4.4i along b and 8.2 + 0.22i along c. Its upper end is set by the negative ε₁, and just beyond it ε is −2.8 + 2.9i along b."]}, "run_times": {"this_property": ["r²SCAN+rVV10 single point with independent-particle optics (6 atoms, 288 k-points, 144-point k-mesh for the optics, 89 bands, k·p interpolation between the k-points): 71 s on 4 vCPUs (Intel Xeon)."]}}